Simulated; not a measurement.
{"formula": "SrMgCu", "space_group": "P-62m", "property": "Bader charges", "method": {"name": "r²SCAN, with Bader's analysis of the density", "program": "our DFT code", "known_error": "In our tests on over 100 crystals, our DFT code's and VASP's mean charges of an element differed by 0.01 e in the median, and by about 0.3 e at most, in perchlorates, where our DFT code's match a calculation with all the electrons."}, "notes": ["Sites are numbered by element in the order of the structure's list, and are given only where an element's atoms differ by 0.05 e or more.", "A Bader charge is not an oxidation state: in a salt it's usually smaller, and in an alloy it also counts how the atoms share the space.", "Our own script averages the atoms' charges, and gives any maximum of the density on a bond between two like atoms of a non-metal or metalloid to those atoms.", "Electrons between the atoms, as in an electride, count as an atom's unless the density has a maximum there."], "structure": {"cell": {"a": 7.843, "c": 4.35}, "sites": [["Sr", "3f", 0.4141, 0, 0], ["Mg", "3g", 0.7693, 0, 0.5], ["Cu", "1a", 0, 0, 0], ["Cu", "2d", "1/3", "2/3", 0.5]], "relaxed_in": "r²SCAN", "starting_structure": "a calculated one from the Alexandria database"}, "values": {"mean_charges_e": {"Sr": 1.24, "Mg": 0.89, "Cu": -2.13}, "charges_of_unlike_sites_e": {"Cu1": -2.76, "Cu2": -1.81}, "mean_basin_volumes_Å3": {"Sr": 21.6, "Mg": 15.1, "Cu": 40.5}}, "ground_state": {"method": "r²SCAN", "program": "our DFT code", "energy_above_hull_meV_per_atom": 71, "magnetic_order": "none"}, "notes_on_the_results": {"notes": ["The remaining notes are on the crystal's structure and ground state.", "Another structure of this formula, one from Alexandria in space group Pnma, lies 12 meV per atom below the crystal."]}, "run_times": {"this_property": ["Our DFT code, r²SCAN single point with Bader charges (9 atoms, 588 k-points): 29 s on 4 vCPUs (AMD EPYC)."]}}